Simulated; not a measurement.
{"formula": "Ni2Rh2Ir5", "space_group": "C2/m", "property": "plasma frequency and Fermi velocity", "method": {"name": "r²SCAN", "program": "The DFT code and BoltzTraP2 26.3.1", "known_error": "In our tests on 28 metals, its plasma frequencies missed the measured ones by 13% in the median and were mostly too high, most of all in the magnets Fe and FeSn, at 1.7 and 2.6 times the measured."}, "notes": ["The sums over the Fermi surface are at 300 K, without spin–orbit coupling. The plasma frequency is Drude's, unscreened. All electrons are taken to have one mean free path λ, which isn't calculated. Correlations that make electrons heavier are left out.", "These are the figures of the magnetic order that is given, and can change much with that order.", "The remaining notes are on the crystal's structure and ground state.", "r²SCAN can give a metal moments that are too large, or that the real one lacks, and can choose the wrong order."], "caution": "Some of these results are doubtful; see the notes after them.", "structure": {"cell": {"a": 11.33, "b": 3.769, "c": 5.986, "beta": 109.02}, "sites": [["Ni", "4i", 0.4436, 0, 0.6721], ["Rh", "4i", 0.1099, 0, 0.6599], ["Ir", "2a", 0, 0, 0], ["Ir", "4i", 0.2238, 0, 0.33], ["Ir", "4i", 0.3362, 0, 0.0048]], "relaxed_in": "r²SCAN", "starting_structure": "a calculated one from the Alexandria database"}, "values": {"plasma_frequency_eV": 3.47, "rms_fermi_velocity_1e5_m_per_s": 2.42, "resistivity_times_mean_free_path_1e-16_ohm_m2": 11.0, "lowest_plasma_frequency_eV": 3.0, "highest_plasma_frequency_eV": 3.79, "resistivity_times_mean_free_path_along_best_axis_1e-16_ohm_m2": 9.21, "resistivity_times_mean_free_path_along_worst_axis_1e-16_ohm_m2": 14.2}, "ground_state": {"method": "r²SCAN", "program": "dft", "energy_above_hull_meV_per_atom": 51, "magnetic_order": "antiferromagnetic"}, "notes_on_the_results": {"notes": ["The plasma frequency is 3.79 eV along b, 3.57 at 15° from the normal to the bc plane and 3.00 at 15° from c, with a root mean square of 3.47. On their own k-mesh, these sums have 1.06 states per eV and atom at the Fermi level.", "The resistivity times λ is 9.21 × 10⁻¹⁶ Ω m² along b, 10.7 at 19° from the normal to the bc plane and 14.2 at 19° from c, with a harmonic mean of 11.0.", "A check of the slopes at some points suggests that the interpolation makes the plasma frequency about 4% too low."]}, "run_times": {"this_property": ["r²SCAN single point with band energies, 84 runs (18 atoms, 392 k-points, spin-polarised): from 42 s (bands at 160 k-points) to 3.5 min (bands at 301 k-points) on 16 vCPUs, summing to 2.4 h.", "BoltzTraP2, band interpolation and Boltzmann transport, 4 runs (18 atoms, 32 bands): from 6 s (91 irreducible k-points) to 20 s (1,780 irreducible k-points) on 4 vCPUs, summing to 40 s.", "BoltzTraP2, band interpolation and Boltzmann transport, 2 runs (18 atoms, 32 bands): 73 s (5,018 irreducible k-points) and 13 min (14,120 irreducible k-points) on 32 vCPUs.", "Together these used 45 vCPU-hours."]}}